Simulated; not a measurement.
{"formula": "NaBi2Sb3O11", "space_group": "Pn-3", "property": "electric field gradients and quadrupole couplings", "method": {"name": "r²SCAN", "program": "dft", "known_error": "In our tests on 74 crystals, 83 quadrupole couplings of various elements lay typically 10% from the measured ones, and within 25% four times in five, though small ones can be far off."}, "notes": ["The gradients are for atoms at rest. Vzz is the tensor's principal value of largest size. A coupling is the size of eQVzz/h, for the isotope's tabulated quadrupole moment Q (Stone, IAEA, INDC(NDS)-0833, 2021, and for Bi arXiv:2503.19488). A site's number counts its element's sites in the structure's order. The gradients are calculated with harder PAW data than usual, which can change the gradients at elements other than Bi by about a tenth.", "Spin–orbit coupling is left out, which can move the gradients at and beside Bi and Sb. In our tests it moved some heavy elements' by next to nothing, and Bi's in Bi₂Se₃ by over half."], "values": {"sites": {"Na": {"Vzz_1e21_V_per_m2": -0.7, "asymmetry": 0.0, "isotope": "23Na", "quadrupole_coupling_size_MHz": 1.75, "highest_NQR_line_MHz": 0.875}, "Bi": {"Vzz_1e21_V_per_m2": -72.2, "asymmetry": 0.0, "Vzz_axis": "along ⟨111⟩", "isotope": "209Bi", "quadrupole_coupling_size_MHz": 737, "highest_NQR_line_MHz": 123}, "Sb": {"Vzz_1e21_V_per_m2": 4.15, "asymmetry": 0.67, "isotope": "121Sb", "quadrupole_coupling_size_MHz": 54.5, "highest_NQR_line_MHz": 15.2}, "O1": {"Vzz_1e21_V_per_m2": -5.87, "asymmetry": 0.0, "isotope": "17O", "quadrupole_coupling_size_MHz": 3.63, "highest_NQR_line_MHz": 1.09}, "O2": {"Vzz_1e21_V_per_m2": -9.28, "asymmetry": 0.64, "isotope": "17O", "quadrupole_coupling_size_MHz": 5.74, "highest_NQR_line_MHz": 1.61}, "O3": {"Vzz_1e21_V_per_m2": 11.0, "asymmetry": 0.72, "isotope": "17O", "quadrupole_coupling_size_MHz": 6.8, "highest_NQR_line_MHz": 1.89}}}, "structure": {"origin_choice": 2, "cell": {"a": 9.526}, "sites": [["Na", "4b", 0, 0, 0], ["Bi", "8e", 0.3764, 0.3764, 0.3764], ["Sb", "12g", 0.0892, 0.75, 0.25], ["O", "8e", 0.1478, 0.1478, 0.1478], ["O", "12f", 0.6132, 0.25, 0.25], ["O", "24h", 0.04, 0.0898, 0.7505]], "relaxed_in": "r²SCAN", "starting_structure": "a measured one from the Crystallography Open Database"}, "ground_state": {"method": "r²SCAN", "program": "dft", "energy_above_hull_meV_per_atom": 0, "magnetic_order": "none"}, "notes_on_the_results": {"notes": ["Among the atoms of Bi, Vzz lies along 4 different directions.", "By Löwdin's projections, Bi's p orbital along the axis of Vzz holds 0.68 electrons, and the two across it 0.47 each on average. These counts move charge from anions to cations, so they compare only between sites with like neighbours, and to about 0.03 electron. In our tests such counts followed large changes of a gradient, but not always those of about 10%.", "The remaining notes are on the crystal's structure and ground state.", "Without spin–orbit coupling, a wide gap in r²SCAN of an oxide of Bi is typically within about 10% of the measured edge of absorption."]}, "run_times": {"this_property": ["r²SCAN single point with electric field gradients (68 atoms, 54 k-points, 800 eV cutoff): 63 s on 16 vCPUs (Intel Xeon).", "r²SCAN single point (68 atoms, 54 k-points): 17 s on 16 vCPUs (AMD EPYC).", "Together these used 21 vCPU-minutes."]}}